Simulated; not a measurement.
{"formula": "ZnGeAs2", "space_group": "I-42d", "property": "relaxed structure and ground state", "method": {"name": "PBE", "program": "VASP 6.6.1", "in_general": "The crystal is relaxed with density functional theory in VASP, a plane-wave PAW code, using PBE, a GGA functional, with spin. DFT starts from a learned potential's guess (PET-MAD or PET-OMat) where that lies near the starting structure, and from the starting structure too where the guess goes far. A few collinear magnetic orders are tried wherever a moment survives, and the relaxation keeps the starting symmetry unless such an order lowers it. All this is at 0 K, for perfectly ordered crystals, without zero-point energy, spin–orbit coupling, a Hubbard U or long-range dispersion forces. VASP gives the energies, forces and stresses, and our own optimiser moves the atoms and the cell, with the stress corrected for the finite cutoff."}, "structure": {"cell": {"a": 5.754, "c": 11.37}, "sites": [["Zn", "4a", 0, 0, 0], ["Ge", "4b", 0, 0, 0.5], ["As", "8d", 0.2501, 0.25, 0.125]], "relaxed_in": "PBE", "starting_structure": "a measured one from the Crystallography Open Database", "before_relaxation": {"space_group": "I-42d", "cell": {"a": 5.67, "c": 11.15}, "sites": [["Zn", "4a", 0, 0, 0], ["Ge", "4b", 0, 0, 0.5], ["As", "8d", 0.264, 0.25, 0.125]]}}, "values": {"volume_Å3_per_atom": 23.53, "density_g_per_cm3": 5.08, "formation_energy_eV_per_atom": -0.167, "band_gap_eV": 0.0, "magnetic_order": "none"}, "measured": ["Measured at an unlisted temperature: a = 5.670 Å and c = 11.150 Å (Pfister, Acta Crystallographica 11, 221, 1958; COD 2310650). The relaxed volume is 5.0% larger. In the measured cell, the relaxed fractional coordinates put every atom within 0.08 Å of its measured place."], "notes_on_the_results": {"notes": ["Relaxed ZnGeAs₂: space group I-42d, 8 atoms in the primitive cell, 23.53 Å³ per atom, 5.08 g/cm³", "Neighbours: Zn has 4 As at 2.48 Å [ZnAs₄ tetrahedron]. Ge has 4 As at 2.48 Å [GeAs₄ tetrahedron]. As has 2 Ge at 2.48 Å and 2 Zn at 2.48 Å.", "Formation energy: −0.167 eV per atom, from hcp Zn (space group P6_3/mmc), Ge (space group Fd-3m) and grey As (space group R-3m).", "Magnetism: no moments survive from a start with parallel spins.", "Band gap (PBE): none, or under 0.05 eV, as the valence and conduction bands touch or nearly do. They are at most 0.01 eV apart, and the search goes no further. The density of states at the Fermi level, averaged over about 0.1 eV, is under 0.02 per eV per atom."]}, "run_times": {"this_calculation": ["VASP, PBE single point, 2 runs (8 atoms): 36 s (245 k-points) and 44 s (32 k-points, spin-polarised, light settings) on 16 vCPUs (AMD EPYC).", "The learned potential PET-OMat, finite-difference Hessian to precondition DFT's relaxation, 2 runs (8 atoms): 9 s each on 4 vCPUs (AMD EPYC).", "VASP, PBE relaxation, 2 runs (8 atoms): 60 s (147 k-points, 2 steps) and 83 s (75 k-points, 3 steps) on 16 vCPUs (AMD EPYC).", "VASP, PBE single point with band energies (8 atoms, 245 k-points, bands at 315 k-points): 3.0 min on 16 vCPUs (AMD EPYC).", "Together these used 1.8 vCPU-hours."]}}